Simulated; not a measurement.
{"formula": "Bi2AuO5", "space_group": "P4/ncc", "property": "optical response and colour of a metal", "method": {"name": "r²SCAN", "program": "dft", "known_error": "In our tests on 21 metals, its reflectance near 633 nm missed the measured one by 4 percentage points in the median, but by 19 to 28 in copper, TiN and AuAl₂, and in an earlier test by 38 in VN."}, "notes": ["The spectrum is that of independent particles, without local fields or spin–orbit coupling. The free electrons' damping isn't calculated, but taken as 0.1 eV. The transitions between bands are smeared by 0.1 eV, and their lifetimes, which would smooth peaks and dips, are left out.", "A reflectance is a flat surface's at normal incidence, and the colour is that of its mirror reflection in daylight. They and ε are means over polarisations. The film is free-standing and has that mean ε, and the sunlight is AM1.5G. The sphere is far smaller than the wavelength, and a value for a range is a mean over photon energy. The dip is the lowest clear local minimum from 390 to 750 nm, and its place is only rough.", "The lowest plasmon is taken as the first energy at which ε₁ rises through zero with an ε₂ under 2, or under 5 if that zero is sharp. The strongest peak of energy loss can lie far higher. Over 8 eV ε₁ often grazes zero, so the plasmon can be many eV wide, and another zero could have counted. Its energy hasn't been tested against measurement."], "values": {"unscreened_plasma_energy_of_free_electrons_eV": 1.42, "least_unscreened_plasma_energy_over_polarisations_eV": 0.61, "polarisation_of_plasmon_and_onset": "across c", "lowest_plasmon_eV": 10.64, "interband_onset_eV": null, "reflectance_percent": {"450 nm": 20, "550 nm": 20, "633 nm": 20, "650 nm": 20}, "permittivity_at_633_nm": {"ε1": 5.8, "ε2": 2.7}, "dip_in_reflectance": {"wavelength_nm": 740, "reflectance_percent": 20}, "interband_ε2": {"0.5 eV": 9.0, "0.75 eV": 6.8, "1 eV": 5.4, "1.25 eV": 3.2, "1.5 eV": 4.8, "2 eV": 2.8, "3 eV": 2.5, "5 eV": 9.3}, "colour_CIELAB": {"L*": 53, "a*": 1, "b*": 0, "C*": 1}, "sunlight_absorbed_by_an_opaque_piece_percent": 75, "daylight_through_a_10_nm_film_percent": 71, "width_of_hyperbolic_range_eV": 0.19, "absorption_of_a_small_sphere_in_water_um2_per_um3": {"400 to 700 nm": 6.8, "700 to 1350 nm": 7.8}, "mean_interband_ε2_from_800_to_2500_nm": 5.5}, "structure": {"origin_choice": 2, "cell": {"a": 8.665, "c": 5.772}, "sites": [["Bi", "8f", 0.1026, 0.8974, 0.25], ["Au", "4c", 0.25, 0.25, 0.102], ["O", "4b", 0.75, 0.25, 0], ["O", "16g", 0.0358, 0.171, 0.1151]], "relaxed_in": "r²SCAN", "starting_structure": "a calculated one from the Materials Project"}, "ground_state": {"method": "r²SCAN", "program": "dft", "energy_above_hull_meV_per_atom": 27, "magnetic_order": "none"}, "notes_on_the_results": {"notes": ["The free electrons' plasma energy is 1.42 eV (1.7 across c and 0.6 along c). The plasmon is given for light polarised across c, where the crystal conducts best. That polarisation's ε₁ first rises through zero at 0.84 eV, but with an ε₂ of 8.7 that is too damped to count as a plasmon. The lowest zero that is sharp, or has little loss, is the plasmon at 10.64 eV.", "Up to 8 eV, the mean ε₂ of the transitions between bands has local peaks of 5.2 at 1.4 eV and 9.4 at 5.0 eV. For light polarised across c, the ε₂ of the transitions between bands is already over 1 at 0.3 eV, the lowest energy that is looked at, so no onset is given. A clear window, in which it stays under 1 just above the plasmon, is looked for only where the plasmon lies under 5 eV.", "At 633 nm, depending on the polarisation, it reflects 20% across c and 22% along c, a contrast of 3 points by the unrounded values.", "Between 0.5 and 5 eV, a small sphere of it in water absorbs with its most prominent peak at 1.08 eV, where its cross-section for each volume is 11 μm² per μm³ and ε is 0.06 + 5.1i for the polarisation that absorbs most. By 5 eV that cross-section has risen further, to 27. The sphere's plasmon needs ε₁ near −3.5 and a small ε₂.", "From 0.37 eV to 0.56 eV the crystal is hyperbolic: ε₁ is negative for one polarisation and positive for another, and in both larger in size than ε₂. The loss matters least at 0.44 eV, where ε is −31 + 20i across c and 6.3 + 5.1i along c. Its lower end is set by the negative ε₁, and just beyond it ε is −45 + 46i across c. Its upper end is set by the negative ε₁, and just beyond it ε is −10 + 11i across c.", "The remaining notes are on the crystal's structure and ground state.", "The ground state's Fermi level lies about 0.6 eV below a gap of about 1.1 eV, with 4 holes between them for every 32 atoms."]}, "run_times": {"this_property": ["r²SCAN single point with independent-particle optics (32 atoms, 144 k-points, 36-point k-mesh for the optics, 295 bands, k·p interpolation between the k-points): 42 s on 16 vCPUs (Intel Xeon)."]}}